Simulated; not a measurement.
{"formula": "Ti12Al3Sb", "space_group": "Pmmm", "property": "magnetic ground state among collinear orders", "method": {"name": "r²SCAN", "program": "dft", "known_error": "On metals with no moment on V to Ni or in an f shell in our tests, it told rightly whether a magnet has a net moment or is an antiferromagnet in 4 of 7, gave moments to 7 of 18 that have no magnetic order, and made weak magnets' moments several times too large. Its competing phases and elements may have used any of our builds. Put on one zero, their energies agreed within 0.13 meV per atom in nine of ten, but about one magnetic run in fifty ended in another state."}, "notes": ["The moments are spins alone, and a site's is that within a sphere whose radius is about 0.4 of its atom's shortest bond.", "A label such as Ti1 counts that element's sites, in the structure's order.", "The values with spin–orbit coupling rest on a further run, with no atom moved and the spins started along c. All the others leave it out.", "The polarisation is averaged over about 0.1 eV.", "r²SCAN can give a metal moments that are too large, or that the real one lacks, and can choose the wrong order."], "caution": "Some of these results are doubtful; see the notes after them.", "structure": {"cell": {"a": 5.184, "b": 5.183, "c": 10.332}, "sites": [["Ti", "2i", 0.2516, 0, 0], ["Ti", "2j", 0.2451, 0, 0.5], ["Ti", "2r", 0, 0.5, 0.125], ["Ti", "2r", 0, 0.5, 0.3719], ["Ti", "4v", 0.5, 0.2476, 0.2444], ["Al", "1f", 0.5, 0.5, 0], ["Al", "2q", 0, 0, 0.2511], ["Sb", "1h", 0.5, 0.5, 0.5]], "relaxed_in": "r²SCAN", "starting_structure": "a calculated one from the Alexandria database"}, "values": {"magnetic_order": "ferromagnetic", "kind_of_order_is_decided_in_this_method": false, "net_moment_μB_per_formula_unit": 13.47, "magnetisation_T": 0.57, "site_moments_μB": {"Ti1": 0.75, "Ti2": 0.78, "Ti3": 0.75, "Ti4": 0.74, "Ti5": 0.77, "Sb": -0.04}, "spin_polarisation_at_fermi_level_percent": 38, "with_spin_orbit": {"sizes_of_spin_moments_μB": {"Ti": 0.76}, "net_spin_moment_μB_per_formula_unit": 13.53}, "without_it_on_the_same_k_points": {"sizes_of_spin_moments_μB": {"Ti": 0.76}, "net_spin_moment_μB_per_formula_unit": 13.53}, "list_of_orders": [{"order": "parallel spins", "energy_meV_per_magnetic_atom": 0}, {"order": "spins opposed in all of the Ti2–Ti2 pairs at 2.54 Å, none of the Ti3–Ti4 pairs at 2.55 Å, none of the Ti5–Ti5 pairs at 2.57 Å and all of the Ti3–Ti3 pairs at 2.58 Å (0.2 to 0.7 μB on Ti)", "energy_meV_per_magnetic_atom": 4.7}, {"order": "spins opposed in all of the Ti2–Ti2 pairs at 2.54 Å and none of the Ti5–Ti5 pairs at 2.57 Å (0.7 μB on only 2/3 of the Ti)", "energy_meV_per_magnetic_atom": 4.7}]}, "ground_state": {"method": "r²SCAN", "program": "dft", "energy_above_hull_meV_per_atom": 49}, "notes_on_the_results": {"notes": ["By their coarse meshes of k-points, the list's energies can be several meV off.", "The magnetic order is undecided, since the lowest states are too close to rank with confidence. One of them has a net moment of 1.0 μB per formula unit, and the values are for another.", "This is the lowest state found from 44 collinear starts. The list's distances and energies, per Ti, are from rougher runs with fewer k-points, on the structure relaxed from parallel spins. With the two compared states relaxed and with the full k-points, the best other state (spins opposed in all of the Ti2–Ti2 pairs at 2.54 Å, all of Ti3–Ti4 at 2.55 Å, none of Ti5–Ti5 at 2.57 Å and none of Ti3–Ti3 at 2.58 Å) lies 0.1 meV per Ti higher. The list leaves out further states, from +5.6 up."]}}